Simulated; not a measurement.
{"material": "A free film of α (corundum, R-3c) Ga2O3 with (11-20) faces, 6 layers of cations thick, at its crystal's own lattice, bare", "series": ["A free film of a compound in the phase α (corundum, R-3c) with (11-20) faces, 6 layers of cations thick, at its crystal's own lattice, bare. What changes is the compound.", "A free film of Ga2O3, about 1.5 nm thick, at its crystal's own lattice, bare. What changes is the phase and its face.", "A free film of α (corundum, R-3c) Ga2O3 with (11-20) faces, at its crystal's own lattice, bare. What changes is the thickness.", "A free film of α (corundum, R-3c) Ga2O3 with (11-20) faces, 6 layers of cations thick, at its crystal's own lattice, with both faces ended alike. What changes is the ending."], "method": "Plane-wave PAW DFT in VASP 6.6.1, with static nuclei and a 600 eV cutoff, on a neutral periodic film of Ga24O36 with 14 Å of vacuum and a dipole correction. It was cut from the crystal's r²SCAN+rVV10 structure (indexed on a cell of 4.991, 4.991 and 13.437 Å at 90.0°, 90.0° and 120.0°), with a face of 5.326 × 7.299 Å at 84.9°. Energies are on a 2×2 k-mesh that is shifted off Γ. Levels are on a 4×2 one with Γ, which can miss a band's edge, and so are HSE06's energies, as differences from r²SCAN+rVV10's. One-shot HSE06 is HSE06's energy and levels on r²SCAN+rVV10's orbitals, without self-consistency. There is no vibrational energy, substrate or electrode. The learned potential PET-MAD, with an electrostatic term of ours, relaxed 257 arrangements of a face on 1 cut between the layers of cations, with the inside held, and then 34 whole films. It also relaxed 6 starts made from the forms that like films take at another thickness or strain, in a smaller cell or in a like compound. With steps from PET-MAD, r²SCAN+rVV10 relaxed 6 structures, and this is the lowest that keeps the phase. The others ended +0.00, +0.00, +0.16, +0.20 and +0.39 eV from it. No larger cell was searched, and no other phase unless this film or a like one fell into it. Every atom was free, with no symmetry. The other functionals' values are single points on that structure and on its crystal's. By our own marks, a film keeps its phase if at most a twentieth of its middle layers' bonds break, as few are new, and as vectors they lie within 0.35 Å of the crystal's on average. A bond that moves by over 1.2 Å counts as broken.", "known_errors": ["r²SCAN+rVV10's bare surface energies, as means over Wulff shapes, against 17 measured on oxides, nearly all by calorimetry on powders: 28% off on average (our mark is 25%), and 7 are too large in size; the changes between them are 79% off (mark 50%), and 37 of 49 go the right way. This missed our marks. The measurements disagree too: monoclinic ZrO2 has 3.45 J/m² by its heat of solution (Radha et al., 2009), and 1.93 by that of adsorbing water (Drazin and Castro, 2015).", "r²SCAN+rVV10's shifts of the outer atoms, against 18 from diffraction on TiO2, Al2O3, MgO and ZnO: 64% off on average (our mark is 40%), and 12 are too large in size; 16 of 18 have the right sign. This missed our marks.", "The crystals' ionisation energies in HSE06, one-shot or self-consistent, against 9 from photoemission on oxides and GaN: 7% off on average (our mark is 10%), and 3 are too large in size; the changes between them are 71% off (mark 50%), and 24 of 27 go the right way. This missed our marks.", "A search with twice the effort, from another seed, found a lower form, by over 0.02 J/m², in 0 of 40 bare films that keep their phase. The largest gain was 0.00 J/m², or 0% of their mean surface energy.", "The records give the forms so found, but a film with no such start may have missed as much.", "In PBEsol, Quantum ESPRESSO's energies for each area differ from VASP's by 1.1% on average, in 82 of our bare films.", "On average over the 11 of our bare Ga2O3 films that had both, one-shot HSE06 differs from self-consistent HSE06 by 0.3% in the energy for each area, +0.09 eV (+1.2%) in the ionisation energy and +0.02 eV (+0.5%) in the gap."], "thickness_at_the_crystal's_density_nm": 1.5, "r²SCAN+rVV10_phase": "Of the 72 bonds that its middle has as cut, it has broken 0, and it has made 0 new. As vectors they lie 0.06 Å from the crystal's. The coordination there is 5.7. So it keeps its phase.", "energies": {"about": "The film's energy over that of its crystal, for the area of its two faces, so it's their mean.", "surface_energy_J_per_m2": {"r²SCAN+rVV10": 1.905, "r²SCAN": 1.626, "PBEsol": 1.457, "LDA": 1.761, "one-shot HSE06": 1.422, "spread_as_percent_of_the_main_value": 25}, "the_compound's_usual_phase": "β (C2/m)", "the_film's_energy_over_that_phase's_crystal_meV_per_cation": {"r²SCAN+rVV10": 382.4, "r²SCAN": 355.9, "PBEsol": 318.1, "LDA": 348.5, "one-shot HSE06": 358.7}, "its_own_crystal's_part_of_that_meV_per_cation": {"r²SCAN+rVV10": -1.3, "r²SCAN": 28.6, "PBEsol": 24.7, "LDA": -6.1, "one-shot HSE06": 72.4}}, "r²SCAN+rVV10_stress": {"about": "The film's stress beyond its crystal's, as the mean of its two faces. It's positive where a face would shrink, and x is along the cell's first axis.", "surface_stress_N_per_m": {"xx": 1.43, "yy": 3.86, "xy": -1.15}}, "levels_eV": {"the_top's_vacuum_over_the_bottom's": {"r²SCAN+rVV10": 0.0, "r²SCAN": 0.0, "PBEsol": 0.0, "LDA": 0.0}, "about_the_edges": "Against the vacuum beside each face. The film's own edges are its last filled and first empty levels, wherever in the film they lie. The crystal's edges are those of the bulk, placed by the mean potential at the middle layers' cations, so they leave out surface states and confinement.", "the_film's_own_edges": {"r²SCAN+rVV10": {"top": {"ionisation_energy": 7.43, "electron_affinity": 4.99}, "bottom": {"ionisation_energy": 7.43, "electron_affinity": 4.99}, "gap": 2.45}, "one-shot HSE06": {"top": {"ionisation_energy": 8.27, "electron_affinity": 4.69}, "bottom": {"ionisation_energy": 8.27, "electron_affinity": 4.69}, "gap": 3.58}}, "the_crystal's_edges": {"r²SCAN+rVV10": {"top": {"ionisation_energy": 8.35, "electron_affinity": 4.87}, "bottom": {"ionisation_energy": 8.35, "electron_affinity": 4.87}, "gap": 3.48}, "one-shot HSE06": {"top": {"ionisation_energy": 9.13, "electron_affinity": 4.57}, "bottom": {"ionisation_energy": 9.13, "electron_affinity": 4.57}, "gap": 4.56}}}, "r²SCAN+rVV10_structure": {"about": "Coordinations are Hoppe's effective ones, with their weighted bond lengths. An anion's charge is Bader's, with its hydrogens'. A face's anions are those down to 1.2 Å under its outer layer of cations.", "space_group_within_0.05_A": "Pc", "its_cut_leaves_two_like_faces": true, "the_crystal": {"coordination": 5.7, "bond_A": 1.984, "bader_charge_e": 1.98, "anions": ["6 O on 4 cations at 2.00 Å, -1.32 e"]}, "layers_of_cations_from_the_top": {"coordination": [4.3, 5.4, 5.7, 5.7, 5.4, 4.3], "bond_A": [1.93, 1.967, 1.985, 1.985, 1.967, 1.93], "bader_charge_e": [1.91, 1.97, 1.98, 1.98, 1.97, 1.91]}, "spacings_between_them_A": [2.58, 2.499, 2.499, 2.499, 2.58], "their_changes_from_the_crystal's_percent": [3.4, 0.2, 0.2, 0.2, 3.4], "each_face's_anions_and_any_foreign_ones_inside": {"top": ["1 O on 2 cations at 1.81 Å, -1.23 e", "3 O on 3 cations at 1.97 Å, -1.26 e", "2 O on 4 cations at 2.05 Å, -1.30 e"], "bottom": ["1 O on 2 cations at 1.81 Å, -1.23 e", "3 O on 3 cations at 1.97 Å, -1.26 e", "2 O on 4 cations at 2.05 Å, -1.30 e"]}, "cell_A": [[5.326, 0.0, 0.0], [0.649, 7.27, 0.0], [0.0, 0.0, 28.3]], "fractional_positions": {"O": "0.9689 0.8685 0.7529; 0.3184 0.4771 0.7527; 0.4886 0.1027 0.7493; 0.7366 0.6074 0.7061; 0.9243 0.2315 0.7011; 0.3264 0.8718 0.6921; 0.4779 0.2676 0.6630; 0.8226 0.9062 0.6576; 0.1394 0.5948 0.6557; 0.8414 0.3996 0.6076; 0.1389 0.1006 0.6072; 0.4995 0.7432 0.5983; 0.0005 0.7512 0.5777; 0.6409 0.0984 0.5712; 0.3419 0.4006 0.5684; 0.6507 0.5958 0.5182; 0.3468 0.8990 0.5173; 0.9937 0.2459 0.5102; 0.4937 0.2459 0.4898; 0.8468 0.8990 0.4827; 0.1507 0.5958 0.4818; 0.8418 0.4006 0.4316; 0.1409 0.0984 0.4288; 0.5005 0.7512 0.4223; 0.9995 0.7432 0.4017; 0.6389 0.1006 0.3928; 0.3414 0.3996 0.3924; 0.6394 0.5948 0.3443; 0.3225 0.9062 0.3424; 0.9778 0.2676 0.3370; 0.8263 0.8718 0.3079; 0.4242 0.2315 0.2989; 0.2365 0.6074 0.2939; 0.9886 0.1027 0.2507; 0.8184 0.4770 0.2473; 0.4689 0.8685 0.2471", "Ga": "0.1591 0.0636 0.7301; 0.1092 0.6438 0.7229; 0.5831 0.3479 0.7226; 0.6584 0.8874 0.7190; 0.7765 0.6423 0.6369; 0.7714 0.1510 0.6343; 0.2009 0.8499 0.6301; 0.2029 0.3585 0.6286; 0.7087 0.8540 0.5453; 0.7053 0.3519 0.5445; 0.2832 0.1407 0.5441; 0.2867 0.6443 0.5428; 0.7867 0.6443 0.4572; 0.7832 0.1407 0.4559; 0.2053 0.3519 0.4555; 0.2087 0.8540 0.4548; 0.7029 0.3584 0.3714; 0.7009 0.8498 0.3699; 0.2714 0.1510 0.3657; 0.2765 0.6423 0.3631; 0.1583 0.8874 0.2810; 0.0831 0.3478 0.2773; 0.6092 0.6437 0.2771; 0.6590 0.0636 0.2699"}}, "run_times": ["a crystal's r²SCAN+rVV10 relaxation in VASP, with steps from PET-MAD, 2 runs (10 atoms): 616 to 629 s each on 16 vCPUs (AMD EPYC).", "a search of the faces with the learned potential PET-MAD, 2 runs (60 atoms): 157 to 376 s each on 16 vCPUs (AMD EPYC, Intel Xeon).", "a film's r²SCAN+rVV10 relaxation in VASP, with steps from PET-MAD, 9 runs (60 atoms): 685 to 2,875 s each on 16 vCPUs (AMD EPYC, Intel Xeon).", "relaxations with the learned potential PET-MAD (60 atoms): 37 s on 8 vCPUs (Intel Xeon).", "a film's single points in VASP, in r²SCAN+rVV10, r²SCAN, PBEsol and the LDA, with Bader's charges by critic2 (60 atoms): 1,973 s on 16 vCPUs (AMD EPYC).", "a film's one-shot HSE06 single point in VASP, after one in r²SCAN+rVV10 (60 atoms): 1,652 s on 32 vCPUs (AMD EPYC).", "a crystal's single points in VASP, in r²SCAN+rVV10, r²SCAN, PBEsol and the LDA, with Bader's charges by critic2 (10 atoms): 400 s on 8 vCPUs (AMD EPYC).", "a crystal's one-shot HSE06 single point in VASP, after one in r²SCAN+rVV10, 3 runs (10 atoms): 357 to 539 s each on 16 vCPUs (AMD EPYC, Intel Xeon).", "a crystal's single points in VASP, in r²SCAN+rVV10, r²SCAN, PBEsol and the LDA, with Bader's charges by critic2, 2 runs (10 atoms): 281 to 400 s each on 16 vCPUs (AMD EPYC, Intel Xeon)."]}